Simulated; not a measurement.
{"title": "Diffusion of Sn through RuAl, by Al vacancies", "series": ["Guests in RuAl, on the Al site", "Sn in intermetallic compounds, on a host atom's site"], "method": "Plane-wave PAW DFT in our DFT code, in a neutral periodic cell of the ideal crystal, of fixed size, at 0 K, with no zero-point energy or spin–orbit coupling. The learned potentials PET-MAD-S 1.6 and PET-OMat-S 1.0 proposed starting structures, and give none of the values. r²SCAN relaxed them with quicker settings: a 2×2×2 k-mesh, a smearing of 0.2 eV, coarser grids, larger cores for a host's late metals, and plane waves that fade out around 390 eV. r²SCAN's energies are single points at those structures, on a 5×5×5 mesh (interpolated from a coarser one) with that cutoff at 450 eV and a search for lower electronic and magnetic states, and are extrapolated from a smearing of 0.1 eV to none. PBEsol, RPBE and optB86b-vdW gave single points on the coarse mesh, with spin only where r²SCAN has moments and with those structures stretched to each one's own lattice, and take r²SCAN's correction for the mesh.", "search": "As the barrier was high, each potential led a search of its own. In the one that is kept, the potential found 9 forms and tried 50 paths between them. Over both, r²SCAN made 35 relaxations, screened the saddles that could matter by single points, and made 13 climbing-image elastic bands, from bent starts. No saddle's vibrations were calculated. The search allows one vacancy, within 5.4 Å of the guest, and at most one host atom on a wrong site, so it leaves out clusters of vacancies. This is diffusion through the perfect lattice, while in a real film grain boundaries are often much faster.", "definitions": "The migration barrier is the highest saddle of the lowest path found on which the guest can travel without end, over the defect's lowest form. The pair has to travel as a whole, so the vacancy must also get round the guest, or leave it and come back. A binding energy is positive where the two attract. The activation energies are the highest saddle over the lone guest on its site, with and without the cost of making the vacancy, and hold at low temperature while few guests are paired. But where a vacancy costs less than the binding energy, most guests on these sites are paired in equilibrium, so the one with equilibrium vacancies counts from the pair, and equals the migration barrier. Clusters aren't allowed for. A guest that prefers another sort of site has to pay that difference too. A removed host atom goes to a reservoir at either of two limits. Each is where the host meets that pure element (hexagonal close-packed Ru; face-centred cubic Al) or, if that comes first, where the other element's vacancies cost nothing. Each method has its own limits, which are named as in r²SCAN. These are outer bounds, which ignore antisites, the host's other compounds and any that the guest would form. A relaxation volume is by how much the defect would swell a free crystal, and directions are on the conventional cell's three axes.", "known_errors": "Against measurements, the main method's activation energies with equilibrium vacancies, taken at a pure element's chemical potential or midway between the two and not at these records' narrower limits, were 51% off on average (2.25 eV, and at worst 101% too high, for Mo in MoSi₂) for 10 cases in TiC, ZrC, NbC, NiAl, MoSi₂, TiSi₂, CoSi₂ and TiN, and 9 were too high. That misses our mark for the values. The other functionals erred alike. The cell's size and the search's limits explain a part. The rest, which wasn't tested, is probably that real samples are off stoichiometry, and diffuse by clusters of defects or along boundaries. So diffusion in a real film may be many decades faster. The barrier wasn't checked apart from the other terms. In tests, a final mesh 1.6 times as dense moved 9 barriers by 0.01 eV on average (0.4% of their size, and 0.03 eV at most), and 21 vacancies' formation energies by 0.03 eV on average (1.4% of their size, and 0.13 eV at most). Cells of twice the size moved 14 barriers by 0.09 eV on average (3.0% of their size, and 0.39 eV at most), and 12 vacancies' formation energies by 0.07 eV on average (2.3% of their size, and 0.29 eV at most). VASP in our DFT code's place moved 7 barriers by 0.01 eV on average (0.3% of their size, and 0.02 eV at most), and 4 vacancies' formation energies by 0.01 eV on average (0.3% of their size, and 0.02 eV at most). The search can miss a lower path or form. Of 53 routes that a test searched again, twice as hard and with other potentials, 4 ended with a saddle or a resting form over 0.1 eV lower, and 2 with one that much higher, by up to 23% of the barrier. Binding energies are less sure in proportion. The denser mesh moved 7 of them by 0.03 eV on average (9% of their size, and 0.06 eV at most), and the larger cells moved 10 by 0.04 eV (10%, and 0.14 eV at most).", "doubts": ["Some of these results are doubtful; see the notes after them."], "host": {"name": "RuAl", "structure": "CsCl type", "space_group": "Pm-3m (221)", "r²SCAN lattice constants, Å": [2.983, 2.983, 2.983], "r²SCAN bulk modulus, GPa": 220, "supercell": "108 sites, at least 12.66 Å from their images", "formation energy, eV per atom": {"r²SCAN": -0.71, "PBEsol": -0.63, "RPBE": -0.63, "optB86b-vdW": -0.63}, "r²SCAN mean Bader charges, e": {"Ru": -2.12, "Al": 2.12}, "r²SCAN chemical potentials, in eV from the pure elements'": {"Ru-rich": {"Ru": 0.0, "Al": -1.42}, "Al-rich": {"Ru": -1.42, "Al": 0.0}}}, "values": {"migration barrier, eV": {"r²SCAN": 3.56, "PBEsol": 3.37, "RPBE": 3.06, "optB86b-vdW": 3.15}, "vacancy's formation energy, eV": {"against pure Al": {"r²SCAN": 3.77, "PBEsol": 3.79, "RPBE": 3.54, "optB86b-vdW": 3.7}, "Ru-rich": {"r²SCAN": 2.35, "PBEsol": 2.54, "RPBE": 2.27, "optB86b-vdW": 2.45}, "Al-rich": {"r²SCAN": 3.77, "PBEsol": 3.79, "RPBE": 3.54, "optB86b-vdW": 3.7}}, "activation energy with equilibrium vacancies, eV": {"Ru-rich": {"r²SCAN": 5.57, "PBEsol": 5.58, "RPBE": 5.01, "optB86b-vdW": 5.27}, "Al-rich": {"r²SCAN": 6.99, "PBEsol": 6.83, "RPBE": 6.27, "optB86b-vdW": 6.52}}, "the lone vacancy": "It rebuilds itself, which gains 0.94 eV in r²SCAN with the quicker settings. Empty or shared site: Ru. An atom of Ru stands on a site of Al.", "binding energy of the lowest pair, eV": {"r²SCAN": 0.34, "PBEsol": 0.34, "RPBE": 0.33, "optB86b-vdW": 0.33}, "activation energy at a fixed concentration of vacancies, eV": {"r²SCAN": 3.22, "PBEsol": 3.04, "RPBE": 2.73, "optB86b-vdW": 2.82}, "the path's highest hop that moves the guest": {"in which": "the guest moves 2.83 Å", "its top over the lowest pair, eV": {"r²SCAN": 3.56, "PBEsol": 3.35, "RPBE": 2.99, "optB86b-vdW": 3.14}}, "directions": "That barrier is for travel in all three dimensions.", "agreement": "r²SCAN, PBEsol, RPBE and optB86b-vdW put the migration barrier from 3.06 to 3.56 eV, a spread of 14% of r²SCAN's value."}, "rates": {"about": "Each is log₁₀ of a rate in s⁻¹, as ν exp(−E/kT) with that functional's energy. ν is 3.5 THz, the frequency in a sine-shaped well of the limiting hop's r²SCAN height, length and mass. That leaves out the entropy and the number of equivalent hops, which can add two or more decades, and an error of 0.1 eV is 0.75 decades at 400 °C.", "one pair's passages over the highest saddle": {"100 °C": {"r²SCAN": -35.6, "PBEsol": -33.0, "RPBE": -28.8, "optB86b-vdW": -30.0}, "400 °C": {"r²SCAN": -14.1, "PBEsol": -12.7, "RPBE": -10.4, "optB86b-vdW": -11.0}, "800 °C": {"r²SCAN": -4.2, "PBEsol": -3.3, "RPBE": -1.8, "optB86b-vdW": -2.3}}}, "the lowest form, in r²SCAN": {"form": "The guest is on a site of Al, 0.13 Å from its centre. Empty or shared site: Ru (2.5 Å from the guest). An atom of Ru (4.8 Å from the guest) stands on a site of Al.", "guest's nearest atoms' distances, Å": {"Ru": [2.61, 2.61, 2.61, 2.65, 2.65, 2.65, 2.71], "Al": [2.96, 2.96, 2.96, 3.09, 3.09, 3.09]}, "guest's Bader charge, e": 0.47, "guest's Bader volume, Å³": 16.2, "guest's moment, μB": 0.0, "relaxation volume, Å³": 5.0, "atoms around the guest (x y z from it, Å)": "Ru -1.45 -1.61 1.45; Ru 1.61 1.45 1.45; Ru -1.45 1.45 -1.62; Ru 1.57 -1.57 1.44; Ru 1.57 1.44 -1.58; Ru -1.44 -1.57 -1.58; Ru 1.57 -1.57 -1.57; Al 0.10 -0.11 2.96; Al 0.10 2.96 -0.11; Al -2.96 -0.10 -0.11; Al 3.08 -0.08 -0.08; Al 0.08 -3.08 -0.08; Al 0.08 -0.08 -3.09"}, "the highest saddle, in r²SCAN": {"on a hop in which": "the guest moves 2.83 Å", "guest's nearest atoms' distances, Å": {"Ru": [2.45, 2.45, 2.45, 2.45]}, "guest's Bader charge, e": 0.75, "guest's Bader volume, Å³": 16.5, "guest's moment, μB": 0.0, "relaxation volume, Å³": 8.4, "atoms around the guest (x y z from it, Å)": "Ru 0.00 1.73 1.73; Ru 0.00 1.73 -1.73; Ru 0.00 -1.73 -1.73; Ru 0.00 -1.74 1.72; Al 1.50 3.03 0.00; Al -1.50 3.03 0.00; Al 1.48 0.00 3.04; Al -1.48 0.00 3.04; Al 1.48 0.00 -3.04; Al -1.48 0.00 -3.04; Al 1.50 -3.04 0.00; Al -1.50 -3.04 0.00"}, "path": {"about": "Energies here are r²SCAN's with the quicker settings, over form A, which is the lowest with the final ones. These hops can be repeated without end, and each round advances the guest by 2.11 Å along [0 1 1] on average.", "forms": {"A": {"energy, eV": 0.0, "form": "The guest is on a site of Al, 0.13 Å from its centre. Empty or shared site: Ru (2.5 Å from the guest). An atom of Ru (4.8 Å from the guest) stands on a site of Al."}, "B": {"energy, eV": 0.07, "form": "The guest is on a site of Al, 0.12 Å from its centre. Empty or shared site: Ru (2.5 Å from the guest). An atom of Ru (3.9 Å from the guest) stands on a site of Al."}, "C": {"energy, eV": 1.25, "form": "The guest is on a site of Al, 0.03 Å from its centre. Empty site: Al (4.2 Å from the guest)."}, "D": {"energy, eV": 1.12, "form": "The guest is on a site of Al, 0.08 Å from its centre. Empty site: Al (2.9 Å from the guest)."}}, "hops": [{"from": "B", "to": "C", "in which": "an atom of Ru moves 2.23 Å", "top, eV": 1.7}, {"from": "C", "to": "D", "in which": "an atom of Al moves 3.07 Å", "top, eV": 3.55}, {"from": "D", "to": "D", "in which": "the guest moves 2.83 Å", "top, eV": 3.55}, {"from": "D", "to": "C", "in which": "an atom of Al moves 3.07 Å", "top, eV": 3.55}, {"from": "C", "to": "B", "in which": "an atom of Ru moves 2.23 Å", "top, eV": 1.7}]}, "notes_on_the_results": {"doubts": ["The final run for the lowest pair fell 0.07 eV into another electronic or magnetic state, and the atoms weren't relaxed again.", "The final run for the lone vacancy fell 0.07 eV into another electronic or magnetic state, and the atoms weren't relaxed again."]}, "run_times": ["r²SCAN relaxation of the perfect supercell, in our DFT code (108 atoms): 33 s on 16 vCPUs (AMD EPYC).", "r²SCAN single points at the full cutoff, on the fine mesh with a search for lower electronic states, and on the coarse mesh, in our DFT code, 7 runs (107 to 108 atoms): 963 to 2,371 s each on 16 vCPUs (AMD EPYC).", "single points in PBEsol, RPBE, optB86b-vdW, in our DFT code, 4 runs (107 to 108 atoms): 70 to 3,134 s each on 8 vCPUs (AMD EPYC).", "relaxations of a reference crystal or molecule in each functional, in our DFT code, 8 runs (2 to 4 atoms): 5 to 54 s each on 8 vCPUs (AMD EPYC).", "a search for forms and paths with the learned potential PET-MAD-S 1.6, which only proposes structures (107 atoms): 1,143 s on 8 vCPUs (AMD EPYC).", "a stretch of the search for the lowest path, which is many r²SCAN relaxations and elastic bands, in our DFT code, 2 runs (107 atoms): 1,401 to 2,601 s each on 16 vCPUs (AMD EPYC).", "a search for forms and paths with the learned potential PET-OMat-S 1.0, which only proposes structures (107 atoms): 581 s on 8 vCPUs (Intel Xeon).", "a search for single sites' forms with the learned potential PET-MAD-S 1.6, which only proposes structures, 2 runs (107 to 108 atoms): 56 to 123 s each on 4 vCPUs (Intel Xeon).", "r²SCAN relaxations of one site, in our DFT code, 2 runs (107 to 108 atoms): 56 to 65 s each on 8 vCPUs (AMD EPYC, Intel Xeon)."]}